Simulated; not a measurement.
{"material": "amorphous SiO₂/largely crystalline HfO₂ with an oxide layer of 75% W and 25% Ce", "family": "dipole layers between amorphous silica and largely crystalline hafnia", "design": {"dopant": "W", "codopant": "Ce", "share": 25}, "added_cations_1e14_per_cm2": {"Ce": 1.81, "W": 5.44}, "method": "Learned potentials made this structure. NEP89 quenched the two films, and PET-MAD relaxed them, and then, with every mass set to 25 u, melted the middle of the stack at 5000 K, held it at 3200 K for 4.5 ps, cooled it to 1400 K in 9 ps and then to 100 K, and relaxed it. r²SCAN at 500 eV (PAW, Γ point, dipole correction) then relaxed it for up to 12 steps, towards 0.12 eV/Å. Atoms tagged 0 stayed where the potentials put them, and those tagged 2 moved as one body. The undoped stacks' and crystalline oxides' values were calculated beforehand in the DFT code, with the same PAW files. A threshold shift is the vacuum step of a blank, which is the same stack with a layer of HfO₂, less this stack's.", "check_against_measurements": "This method missed its check: for six elements, differences between mean shifts were 0.32 V off, where 0.25 was allowed and predicting no change gives 0.44. That supports a large change's direction, and not its size. The other quantities are unchecked. No measured shift was compared for Ce. No measured shift was compared for W.", "limits": "There is no silicon channel, gate metal or fixed charge, and the layer was put at the interface by hand. The potentials have no explicit long-range electrostatics. PET-MAD's energies favour large dipoles more than r²SCAN's do, so it probably exaggerates differences between layers. The slab's free faces can set its gap. The melt's height is fixed by an assumed volume for each oxide, which the added thickness mostly repeats.", "note": "This is one small glass. Its step scatters from glass to glass by 0.6 to 1.2 V, depending on the layer, so only the mean of many is a prediction. A state's shares are as the DFT code divides it among the atoms, and another division would give other shares.", "zero_of_the_shifts": "The blank only adds HfO₂ to HfO₂, which should shift nothing, yet its vacuum step lies 0.26 ± 0.05 V from that of the stack with no layer, for an unknown cause. So the zero of these shifts is unsure by about that much, and those from the blank were mostly more negative than the measured ones.", "threshold_shift_of_all_cells_V": {"mean": -0.38, "standard_error": 0.066, "cells": 123, "mean_from_the_stack_with_no_layer": -0.108}, "r2SCAN": {"vacuum_step_hafnia_less_silica_eV": -2.02, "slab_gap_eV": 1.845, "highest_filled_state_shares": {"O": 0.95, "Si": 0.0, "Hf": 0.01, "W": 0.01, "Ce": 0.02}, "lowest_empty_state_shares": {"O": 0.03, "Si": 0.0, "Hf": 0.0, "W": 0.0, "Ce": 0.97}, "threshold_shift_V": 0.076, "largest_force_left_eV_per_angstrom": 0.079, "dopants": {"Ce": {"effective_coordination_number": 5.17, "oxygen_bond_angstrom": 2.231, "share_of_its_oxygens_on_Si": 0.25, "share_of_its_oxygens_on_Hf": 0.25}, "W": {"effective_coordination_number": 4.49, "oxygen_bond_angstrom": 1.83, "share_of_its_oxygens_on_Si": 0.14, "share_of_its_oxygens_on_Hf": 0.54}}, "Si_O_Si_bridges": 44, "oxygens_on_one_Si": 8, "O_O_bonds": 0}, "structure_from_the_learned_potentials": {"cell_angstrom": [10.5, 10.5, 31.0], "elements": "O O O O O Si Si O Si Si Si Si O O O O O O Si O O O Si O Si Si O Si Si O O O O O O Si O O O O Si O O O O Si Si Si O O O Si Si Si O O O O O O O Si O O O Si O O Si Si O O Hf Hf O Hf Hf O Hf O O O O O Hf O O O O Hf O O Hf Hf Hf Hf Hf O Hf O O Hf Hf O O O O O O O O Hf O O Hf O Hf O O O O O Hf O O Hf O O O O O Hf O O O O Hf O Hf O O O Hf O W O O O O O Ce O O O O O O O O Ce O O W O O O O O W O O W W W", "tags": "111000101010110100111100010011000101110011101011010100111101110001110000212121122211121111122121111122212111222222222221211111122122211121121222111111111111111111111111111111", "positions_angstrom": [[9.277, 9.86, 10.643], [1.45, 7.72, 10.262], [7.918, 7.212, 15.193], [3.056, 2.138, 5.514], [9.836, 2.84, 7.806], [6.588, 8.017, 8.763], [7.888, 5.566, 15.052], [6.633, 6.939, 7.559], [2.884, 8.175, 9.634], [5.746, 5.693, 7.071], [6.339, 4.905, 12.54], [9.728, 3.36, 6.252], [10.293, 8.313, 8.566], [3.36, 3.188, 12.86], [7.892, 8.933, 8.609], [2.074, 1.124, 11.922], [4.562, 0.267, 6.681], [6.863, 2.815, 7.746], [7.958, 6.839, 11.209], [1.118, 3.555, 11.54], [8.349, 10.191, 13.051], [6.763, 7.381, 10.236], [1.737, 2.535, 6.347], [1.404, 1.349, 7.424], [3.181, 6.99, 6.927], [0.176, 7.042, 9.521], [0.522, 5.616, 8.756], [4.098, 9.515, 7.548], [8.736, 0.475, 11.703], [7.546, 6.372, 20.039], [2.936, 9.624, 8.699], [5.341, 8.984, 8.437], [10.031, 4.957, 6.377], [9.909, 1.528, 12.076], [1.696, 6.51, 6.525], [0.809, 1.975, 11.386], [3.848, 7.88, 10.908], [3.7, 7.748, 13.454], [3.284, 7.019, 8.561], [5.412, 4.876, 8.432], [3.439, 1.553, 12.711], [0.647, 1.652, 9.842], [7.586, 5.319, 11.579], [1.871, 3.975, 7.116], [2.557, 5.707, 12.149], [6.883, 3.196, 6.152], [0.264, 4.899, 15.048], [2.117, 4.23, 12.635], [3.531, 8.483, 6.425], [2.194, 2.645, 17.581], [0.426, 2.668, 5.392], [3.791, 6.801, 12.159], [5.512, 3.273, 8.547], [0.095, 1.511, 8.379], [9.429, 6.821, 10.534], [6.661, 5.252, 14.067], [1.277, 4.234, 14.005], [9.32, 5.195, 14.367], [6.562, 4.777, 6.022], [4.805, 1.176, 11.898], [6.238, 3.299, 12.459], [9.283, 9.49, 9.049], [9.449, 0.382, 8.281], [4.343, 6.039, 6.346], [8.344, 2.953, 5.544], [6.036, 2.094, 11.412], [5.571, 2.781, 10.04], [5.078, 5.805, 12.094], [0.892, 5.282, 7.217], [4.426, 1.811, 6.305], [4.299, 2.592, 7.728], [5.72, 2.302, 5.457], [7.382, 1.789, 25.178], [0.468, 2.741, 21.448], [2.129, 0.645, 25.598], [0.401, 8.007, 21.526], [3.881, 1.796, 25.178], [5.437, 1.559, 21.428], [5.826, 10.439, 19.99], [2.126, 5.899, 25.606], [0.378, 3.049, 23.599], [9.129, 8.339, 25.547], [5.678, 9.379, 21.919], [6.875, 3.799, 19.797], [3.811, 2.806, 21.438], [5.633, 0.645, 25.601], [3.879, 4.235, 19.97], [9.217, 4.626, 18.723], [2.11, 1.567, 21.805], [9.192, 0.119, 20.255], [8.882, 2.169, 18.024], [0.376, 5.574, 23.791], [3.876, 7.049, 25.176], [2.068, 0.141, 20.348], [9.129, 9.706, 24.069], [7.212, 2.622, 21.43], [7.389, 7.965, 21.56], [5.596, 4.11, 21.958], [5.576, 5.39, 20.216], [2.121, 9.389, 21.996], [9.126, 5.897, 25.608], [0.378, 1.792, 25.179], [5.63, 9.71, 24.073], [5.582, 5.947, 18.197], [5.628, 5.901, 25.605], [2.163, 6.905, 21.532], [7.5, 9.22, 20.072], [2.118, 4.178, 21.928], [7.381, 0.324, 23.78], [5.628, 3.087, 25.553], [9.13, 3.084, 25.561], [2.128, 9.713, 24.069], [2.125, 8.34, 25.541], [0.378, 8.3, 23.589], [7.379, 7.046, 25.178], [0.378, 0.327, 23.783], [9.128, 4.456, 24.086], [7.388, 3.047, 23.6], [5.625, 8.341, 25.547], [3.941, 6.811, 19.801], [3.879, 8.301, 23.589], [4.664, 7.495, 16.152], [2.2, 5.464, 20.035], [1.797, 8.707, 15.721], [0.468, 9.343, 20.038], [0.237, 2.999, 17.97], [9.155, 4.269, 21.633], [7.383, 8.296, 23.591], [3.878, 5.573, 23.792], [0.217, 6.448, 20.026], [3.882, 0.327, 23.785], [5.629, 4.461, 24.083], [2.13, 3.086, 25.553], [3.837, 9.623, 20.138], [9.153, 6.915, 21.815], [9.189, 1.747, 21.668], [0.377, 7.048, 25.175], [5.63, 6.865, 21.642], [3.902, 8.114, 21.492], [9.127, 0.64, 25.599], [9.196, 9.454, 21.961], [7.381, 5.573, 23.792], [2.126, 4.46, 24.082], [3.88, 3.049, 23.596], [3.831, 1.848, 17.695], [2.882, 8.212, 17.941], [8.964, 10.139, 18.196], [0.846, 3.882, 19.785], [0.958, 6.298, 15.483], [7.533, 1.442, 16.084], [3.69, 9.27, 14.925], [0.409, 1.368, 19.773], [1.958, 5.887, 18.036], [7.466, 1.171, 20.062], [0.122, 1.265, 16.483], [6.191, 9.257, 14.455], [3.483, 0.669, 14.041], [5.541, 1.32, 18.464], [3.33, 1.639, 19.612], [6.944, 3.134, 17.553], [4.786, 3.097, 16.814], [8.879, 9.632, 15.465], [7.815, 8.777, 14.173], [7.93, 7.712, 12.598], [10.406, 7.811, 17.625], [0.051, 4.036, 16.358], [7.394, 1.236, 11.189], [7.622, 4.763, 16.405], [9.007, 0.576, 16.696], [3.619, 0.37, 16.788], [5.62, 8.877, 18.395], [9.149, 5.513, 20.242], [1.393, 7.349, 16.952], [4.626, 7.51, 17.92]]}, "structure_after_r2SCAN": {"cell_angstrom": [10.5, 10.5, 31.0], "elements": "O O O O O Si Si O Si Si Si Si O O O O O O Si O O O Si O Si Si O Si Si O O O O O O Si O O O O Si O O O O Si Si Si O O O Si Si Si O O O O O O O Si O O O Si O O Si Si O O Hf Hf O Hf Hf O Hf O O O O O Hf O O O O Hf O O Hf Hf Hf Hf Hf O Hf O O Hf Hf O O O O O O O O Hf O O Hf O Hf O O O O O Hf O O Hf O O O O O Hf O O O O Hf O Hf O O O Hf O W O O O O O Ce O O O O O O O O Ce O O W O O O O O W O O W W W", "tags": "111000101010110100111100010011000101110011101011010100111101110001110000212121122211121111122121111122212111222222222221211111122122211121121222111111111111111111111111111111", "positions_angstrom": [[9.252, 9.879, 10.658], [1.458, 7.706, 10.27], [7.996, 7.194, 15.232], [3.056, 2.138, 5.514], [9.836, 2.84, 7.806], [6.588, 8.017, 8.763], [7.959, 5.539, 15.174], [6.633, 6.939, 7.559], [2.891, 8.166, 9.646], [5.746, 5.693, 7.071], [6.395, 4.921, 12.62], [9.728, 3.36, 6.252], [10.294, 8.323, 8.589], [3.351, 3.171, 12.951], [7.892, 8.933, 8.609], [2.07, 1.146, 11.921], [4.562, 0.267, 6.681], [6.863, 2.815, 7.746], [7.969, 6.86, 11.239], [1.102, 3.584, 11.673], [8.464, 10.191, 13.136], [6.781, 7.381, 10.244], [1.737, 2.535, 6.347], [1.404, 1.349, 7.424], [3.181, 6.99, 6.927], [0.175, 7.042, 9.53], [0.522, 5.616, 8.756], [4.098, 9.515, 7.548], [8.742, 0.478, 11.75], [7.686, 6.386, 20.269], [2.936, 9.624, 8.699], [5.341, 8.984, 8.437], [10.031, 4.957, 6.377], [9.908, 1.549, 12.083], [1.696, 6.51, 6.525], [0.804, 2.016, 11.404], [3.85, 7.857, 10.929], [3.732, 7.783, 13.508], [3.284, 7.019, 8.561], [5.412, 4.876, 8.432], [3.418, 1.546, 12.75], [0.637, 1.735, 9.845], [7.626, 5.339, 11.645], [1.871, 3.975, 7.116], [2.62, 5.7, 12.215], [6.883, 3.196, 6.152], [0.36, 4.877, 15.258], [2.139, 4.247, 12.741], [3.531, 8.483, 6.425], [2.331, 2.521, 17.784], [0.426, 2.668, 5.392], [3.828, 6.818, 12.218], [5.512, 3.273, 8.547], [0.095, 1.511, 8.379], [9.437, 6.833, 10.555], [6.77, 5.182, 14.158], [1.38, 4.333, 14.154], [9.409, 5.12, 14.574], [6.562, 4.777, 6.022], [4.79, 1.196, 11.942], [6.223, 3.327, 12.475], [9.275, 9.497, 9.064], [9.449, 0.382, 8.281], [4.343, 6.039, 6.346], [8.344, 2.953, 5.544], [6.024, 2.109, 11.443], [5.586, 2.76, 10.041], [5.153, 5.874, 12.227], [0.892, 5.282, 7.217], [4.426, 1.811, 6.305], [4.299, 2.592, 7.728], [5.72, 2.302, 5.457], [7.522, 1.743, 25.44], [0.616, 2.714, 21.678], [2.269, 0.6, 25.859], [0.528, 7.978, 21.79], [4.022, 1.75, 25.439], [5.58, 1.542, 21.673], [5.968, 10.426, 20.247], [2.266, 5.853, 25.867], [0.519, 3.003, 23.86], [9.269, 8.293, 25.808], [5.822, 9.35, 22.179], [7.037, 3.807, 20.048], [3.952, 2.769, 21.686], [5.774, 0.599, 25.862], [4.019, 4.211, 20.238], [9.365, 4.637, 18.955], [2.252, 1.535, 22.038], [9.32, 0.1, 20.497], [9.034, 2.166, 18.228], [0.517, 5.528, 24.052], [4.017, 7.003, 25.437], [2.206, 0.106, 20.59], [9.27, 9.661, 24.33], [7.362, 2.612, 21.674], [7.525, 7.949, 21.819], [5.741, 4.081, 22.212], [5.707, 5.374, 20.469], [2.25, 9.36, 22.249], [9.267, 5.851, 25.87], [0.519, 1.746, 25.44], [5.771, 9.664, 24.334], [5.682, 5.916, 18.443], [5.769, 5.855, 25.866], [2.292, 6.876, 21.794], [7.642, 9.218, 20.337], [2.247, 4.145, 22.179], [7.522, 0.278, 24.042], [5.769, 3.042, 25.814], [9.27, 3.038, 25.822], [2.268, 9.667, 24.33], [2.266, 8.294, 25.803], [0.518, 8.254, 23.85], [7.52, 7.0, 25.439], [0.518, 0.281, 24.044], [9.269, 4.41, 24.347], [7.529, 3.001, 23.861], [5.766, 8.296, 25.809], [4.071, 6.791, 20.066], [4.02, 8.255, 23.85], [4.764, 7.543, 16.386], [2.338, 5.441, 20.293], [2.021, 8.64, 15.962], [0.595, 9.32, 20.306], [0.4, 2.949, 18.186], [9.283, 4.235, 21.855], [7.524, 8.25, 23.852], [4.018, 5.528, 24.054], [0.341, 6.415, 20.298], [4.023, 0.281, 24.046], [5.769, 4.416, 24.344], [2.271, 3.041, 25.814], [3.981, 9.606, 20.418], [9.277, 6.878, 22.08], [9.342, 1.713, 21.914], [0.518, 7.002, 25.436], [5.77, 6.837, 21.901], [4.036, 8.083, 21.748], [9.268, 0.594, 25.86], [9.326, 9.424, 22.217], [7.521, 5.527, 24.053], [2.266, 4.414, 24.343], [4.021, 3.003, 23.857], [4.0, 1.799, 17.907], [3.005, 8.196, 18.24], [9.031, 10.135, 18.413], [1.012, 3.84, 20.004], [0.966, 6.286, 15.79], [7.631, 1.474, 16.316], [3.811, 9.279, 15.015], [0.541, 1.343, 20.0], [2.089, 5.86, 18.288], [7.604, 1.175, 20.307], [0.216, 1.169, 16.674], [6.263, 9.242, 14.487], [3.444, 0.642, 14.077], [5.682, 1.282, 18.703], [3.476, 1.6, 19.831], [7.113, 3.145, 17.777], [4.93, 3.103, 17.094], [8.881, 9.638, 15.61], [7.898, 8.775, 14.234], [7.948, 7.738, 12.631], [10.594, 7.884, 17.915], [0.226, 3.942, 16.538], [7.373, 1.216, 11.287], [7.675, 4.801, 16.566], [9.088, 0.535, 16.894], [3.852, 0.359, 16.913], [5.751, 8.831, 18.672], [9.265, 5.496, 20.482], [1.535, 7.332, 17.216], [4.743, 7.491, 18.157]]}, "run_times": ["melt and quench of 2 cells with the learned potential PET-MAD, 64 runs (174 atoms): 2,205 to 5,605 s each on 4 vCPUs (AMD EPYC, Intel Xeon).", "r²SCAN relaxation, 128 runs (174 atoms): 479 to 16,549 s each on 16 vCPUs (AMD EPYC, Intel Xeon).", "HSE06 single point, 4 runs (174 atoms): 662 to 1,140 s each on 16 vCPUs (AMD EPYC, Intel Xeon)."]}